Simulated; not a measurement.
{"series": "Core levels after a step on bare TiN(100): SiH₂L₂ dissociates at its bond to L", "what_changes": "the ligand L", "about": "These values are gathered from the members' own records, and the series may have further members that aren't given here. A pair of members is compared in the methods that have both. The methods disagree on it if two put it in opposite orders, each by more than any stated margin, and it's otherwise too close to tell if one is within that margin. Signs are counted likewise. A percentage is null where the mean size is within the margin. Agreement between methods doesn't show that they're right.", "quantities": [{"quantity": "Si 2p3/2 binding energy from the Fermi level, in eV", "methods_and_checks": ["Plane-wave PAW DFT in VASP 6.6.1, as the difference of total energies with and without a core hole, corrected on a surface for the hole's periodic images. Each functional takes the same structure, which r²SCAN+rVV10 in our DFT code relaxed, mostly from a learned potential's proposal. Each element's binding energies are tied to one measured line, so the functionals' agreement on their size shows little, and it's their changes between members that test them. The runs have a frozen core, and on our test molecules r²SCAN's 2p shifts of Al, Si, P and S were on average 6 to 7% larger than all-electron PySCF's, by up to 0.6 eV, and some metals' were off by as large a share or more. A small shift whose initial- and final-state parts nearly cancel can be off by a larger one. A member with unlike atoms of an element gives the sort that its note names. Unless the quantity names an element, that atom can be of another element from one member to the next, as the one that binds comes first. Outside metals each face has its own zero, its vacuum level, so a change of binding energy between faces includes that of their potentials, and spectra wouldn't show it as it stands. Members can differ in their site and coverage, and their own records have the known errors."], "members": [{"member": "I", "note": "2p3/2 of Si in H2ISi, bonded to 2 H and I, and to Ti of the surface; its own record has a doubt; its sort is unchecked against measurements", "r²SCAN": 100.17, "RPBE": 100.14, "PBEsol": 100.18}, {"member": "NEt₂", "note": "2p3/2 of Si in C4H12NSi, bonded to 2 H and N, and to N of the surface; its own record has a doubt; its sort is unchecked against measurements. With a hole in every cell the work function is under 2 eV, so the species probably draws too many electrons.", "r²SCAN": 102.05, "RPBE": 101.92, "PBEsol": 101.84}, {"member": "NHtBu", "note": "2p3/2 of Si in C4H12NSi, bonded to 2 H and N, and to N of the surface; its own record has a doubt; its sort is unchecked against measurements. With a hole in every cell the work function is under 2 eV, so the species probably draws too many electrons.", "r²SCAN": 102.11, "RPBE": 101.97, "PBEsol": 101.89}], "agreement": {"margin": 0.1, "all methods": {"on_each_member's_sign": {"agree": 3, "disagree": 0}, "on_each_pair's_order": {"agree": 2, "disagree": 0, "too_close_to_tell": 1}}, "RPBE against r²SCAN": {"on_each_member's_sign": {"agree": 3, "disagree": 0}, "on_each_pair's_order": {"agree": 2, "disagree": 0, "too_close_to_tell": 1}, "mean_difference": -0.1, "mean_absolute_difference_as_percent_of_the_mean_size": 0.1, "mean_absolute_difference_in_changes_between_members_as_percent_of_their_mean_size": 5.7}, "PBEsol against r²SCAN": {"on_each_member's_sign": {"agree": 3, "disagree": 0}, "on_each_pair's_order": {"agree": 2, "disagree": 0, "too_close_to_tell": 1}, "mean_difference": -0.14, "mean_absolute_difference_as_percent_of_the_mean_size": 0.1, "mean_absolute_difference_in_changes_between_members_as_percent_of_their_mean_size": 11.9}}}, {"quantity": "shift from the substrate's own line, of a surface atom that the species has changed, in eV", "methods_and_checks": ["Plane-wave PAW DFT in VASP 6.6.1, as the difference of total energies with and without a core hole, corrected on a surface for the hole's periodic images. Each functional takes the same structure, which r²SCAN+rVV10 in our DFT code relaxed, mostly from a learned potential's proposal. Each element's binding energies are tied to one measured line, so the functionals' agreement on their size shows little, and it's their changes between members that test them. The runs have a frozen core, and on our test molecules r²SCAN's 2p shifts of Al, Si, P and S were on average 6 to 7% larger than all-electron PySCF's, by up to 0.6 eV, and some metals' were off by as large a share or more. A small shift whose initial- and final-state parts nearly cancel can be off by a larger one. A member with unlike atoms of an element gives the sort that its note names. Unless the quantity names an element, that atom can be of another element from one member to the next, as the one that binds comes first. Outside metals each face has its own zero, its vacuum level, so a change of binding energy between faces includes that of their potentials, and spectra wouldn't show it as it stands. Members can differ in their site and coverage, and their own records have the known errors."], "members": [{"member": "I", "note": "2p3/2 of surface Ti bonded to 5 N, and to Si of the species; its own record has a doubt; its sort is unchecked against measurements", "r²SCAN": 0.13, "RPBE": 0.06, "PBEsol": 0.04}, {"member": "NEt₂", "note": "2p3/2 of surface Ti bonded to 5 N, and to N of the species; its own record has a doubt; its sort is unchecked against measurements", "r²SCAN": 0.05, "RPBE": 0.02, "PBEsol": 0.03}, {"member": "NHtBu", "note": "2p3/2 of surface Ti bonded to 5 N, and to N of the species; the mean of 1 at 0.00 and 1 at 0.54 in r²SCAN; its own record has a doubt; its sort is unchecked against measurements", "r²SCAN": 0.27, "RPBE": 0.22, "PBEsol": 0.21}], "agreement": {"margin": 0.1, "all methods": {"on_each_member's_sign": {"agree": 1, "disagree": 0, "too_close_to_tell": 2}, "on_each_pair's_order": {"agree": 2, "disagree": 0, "too_close_to_tell": 1}}, "RPBE against r²SCAN": {"on_each_member's_sign": {"agree": 1, "disagree": 0, "too_close_to_tell": 2}, "on_each_pair's_order": {"agree": 2, "disagree": 0, "too_close_to_tell": 1}, "mean_difference": -0.05, "mean_absolute_difference_as_percent_of_the_mean_size": 33.3, "mean_absolute_difference_in_changes_between_members_as_percent_of_their_mean_size": 18.2}, "PBEsol against r²SCAN": {"on_each_member's_sign": {"agree": 1, "disagree": 0, "too_close_to_tell": 2}, "on_each_pair's_order": {"agree": 2, "disagree": 0, "too_close_to_tell": 1}, "mean_difference": -0.0567, "mean_absolute_difference_as_percent_of_the_mean_size": 37.8, "mean_absolute_difference_in_changes_between_members_as_percent_of_their_mean_size": 31.8}}}, {"quantity": "N 1s binding energy from the Fermi level, in eV", "methods_and_checks": ["Plane-wave PAW DFT in VASP 6.6.1, as the difference of total energies with and without a core hole, corrected on a surface for the hole's periodic images. Each functional takes the same structure, which r²SCAN+rVV10 in our DFT code relaxed, mostly from a learned potential's proposal. Each element's binding energies are tied to one measured line, so the functionals' agreement on their size shows little, and it's their changes between members that test them. The runs have a frozen core, and on our test molecules r²SCAN's 2p shifts of Al, Si, P and S were on average 6 to 7% larger than all-electron PySCF's, by up to 0.6 eV, and some metals' were off by as large a share or more. A small shift whose initial- and final-state parts nearly cancel can be off by a larger one. A member with unlike atoms of an element gives the sort that its note names. Unless the quantity names an element, that atom can be of another element from one member to the next, as the one that binds comes first. Outside metals each face has its own zero, its vacuum level, so a change of binding energy between faces includes that of their potentials, and spectra wouldn't show it as it stands. Members can differ in their site and coverage, and their own records have the known errors."], "members": [{"member": "NEt₂", "note": "1s of N in C4H10N, bonded to 2 C, and to Ti of the surface; its own record has a doubt; its sort is unchecked against measurements. With a hole in every cell the work function is under 2 eV, so the species probably draws too many electrons.", "r²SCAN": 397.85, "RPBE": 397.8, "PBEsol": 397.91}, {"member": "NHtBu", "note": "1s of N in C4H10N, bonded to H and C, and to Ti of the surface; its own record has a doubt; its sort is unchecked against measurements. With a hole in every cell the work function is under 2 eV, so the species probably draws too many electrons.", "r²SCAN": 397.7, "RPBE": 397.64, "PBEsol": 397.72}], "agreement": {"margin": 0.1, "all methods": {"on_each_member's_sign": {"agree": 2, "disagree": 0}, "on_each_pair's_order": {"agree": 1, "disagree": 0}}, "RPBE against r²SCAN": {"on_each_member's_sign": {"agree": 2, "disagree": 0}, "on_each_pair's_order": {"agree": 1, "disagree": 0}, "mean_difference": -0.055, "mean_absolute_difference_as_percent_of_the_mean_size": 0.0, "mean_absolute_difference_in_changes_between_members_as_percent_of_their_mean_size": 6.7}, "PBEsol against r²SCAN": {"on_each_member's_sign": {"agree": 2, "disagree": 0}, "on_each_pair's_order": {"agree": 1, "disagree": 0}, "mean_difference": 0.04, "mean_absolute_difference_as_percent_of_the_mean_size": 0.0, "mean_absolute_difference_in_changes_between_members_as_percent_of_their_mean_size": 26.7}}}, {"quantity": "C 1s binding energy from the Fermi level, in eV", "methods_and_checks": ["Plane-wave PAW DFT in VASP 6.6.1, as the difference of total energies with and without a core hole, corrected on a surface for the hole's periodic images. Each functional takes the same structure, which r²SCAN+rVV10 in our DFT code relaxed, mostly from a learned potential's proposal. Each element's binding energies are tied to one measured line, so the functionals' agreement on their size shows little, and it's their changes between members that test them. The runs have a frozen core, and on our test molecules r²SCAN's 2p shifts of Al, Si, P and S were on average 6 to 7% larger than all-electron PySCF's, by up to 0.6 eV, and some metals' were off by as large a share or more. A small shift whose initial- and final-state parts nearly cancel can be off by a larger one. A member with unlike atoms of an element gives the sort that its note names. Unless the quantity names an element, that atom can be of another element from one member to the next, as the one that binds comes first. Outside metals each face has its own zero, its vacuum level, so a change of binding energy between faces includes that of their potentials, and spectra wouldn't show it as it stands. Members can differ in their site and coverage, and their own records have the known errors."], "members": [{"member": "NEt₂", "note": "1s of C in C4H10N, bonded to 2 H, N and C; its own record has a doubt; its sort is unchecked against measurements. With a hole in every cell the work function is under 2 eV, so the species probably draws too many electrons.", "r²SCAN": 286.33, "RPBE": 286.24, "PBEsol": 286.18}, {"member": "NHtBu", "note": "1s of C in C4H10N, bonded to N and 3 C; its own record has a doubt; its sort is unchecked against measurements. With a hole in every cell the work function is under 2 eV, so the species probably draws too many electrons.", "r²SCAN": 286.99, "RPBE": 286.92, "PBEsol": 286.94}], "agreement": {"margin": 0.1, "all methods": {"on_each_member's_sign": {"agree": 2, "disagree": 0}, "on_each_pair's_order": {"agree": 1, "disagree": 0}}, "RPBE against r²SCAN": {"on_each_member's_sign": {"agree": 2, "disagree": 0}, "on_each_pair's_order": {"agree": 1, "disagree": 0}, "mean_difference": -0.08, "mean_absolute_difference_as_percent_of_the_mean_size": 0.0, "mean_absolute_difference_in_changes_between_members_as_percent_of_their_mean_size": 3.0}, "PBEsol against r²SCAN": {"on_each_member's_sign": {"agree": 2, "disagree": 0}, "on_each_pair's_order": {"agree": 1, "disagree": 0}, "mean_difference": -0.1, "mean_absolute_difference_as_percent_of_the_mean_size": 0.0, "mean_absolute_difference_in_changes_between_members_as_percent_of_their_mean_size": 15.2}}}]}